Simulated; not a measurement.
{"formula": "HfZrPd6", "space_group": "P6_3/mmc", "property": "plasma frequency and Fermi velocity", "method": {"name": "r²SCAN", "program": "The DFT code and BoltzTraP2 26.3.1", "known_error": "In our tests on 28 metals, its plasma frequencies missed the measured ones by 13% in the median and were mostly too high, most of all in the magnets Fe and FeSn, at 1.7 and 2.6 times the measured."}, "notes": ["BoltzTraP2 interpolated the bands from 76 irreducible k-points. The sums over the Fermi surface are at 300 K, without spin–orbit coupling. The plasma frequency is Drude's, unscreened. All electrons are taken to have one mean free path λ, which isn't calculated. Correlations that make electrons heavier are left out."], "structure": {"cell": {"a": 5.633, "c": 9.251}, "sites": [["Hf", "2c", "1/3", "2/3", 0.25], ["Zr", "2a", 0, 0, 0], ["Pd", "6g", 0.5, 0, 0], ["Pd", "6h", 0.8304, 0.6608, 0.25]], "relaxed_in": "r²SCAN", "starting_structure": "a calculated one, made by putting other elements into a structure from the Materials Project or the Crystallography Open Database and relaxing it with the learned potential PET-OMat"}, "values": {"plasma_frequency_eV": 2.88, "rms_fermi_velocity_1e5_m_per_s": 5.42, "resistivity_times_mean_free_path_1e-16_ohm_m2": 36.0, "lowest_plasma_frequency_eV": 2.71, "highest_plasma_frequency_eV": 3.2, "resistivity_times_mean_free_path_along_best_axis_1e-16_ohm_m2": 26.8, "resistivity_times_mean_free_path_along_worst_axis_1e-16_ohm_m2": 43.4}, "ground_state": {"method": "r²SCAN", "program": "dft", "energy_above_hull_meV_per_atom": 0, "magnetic_order": "none"}, "notes_on_the_results": {"notes": ["The plasma frequency is 2.71 eV in the ab plane and 3.20 along c, with a root mean square of 2.88. On their own k-mesh, these sums have 0.17 states per eV and atom at the Fermi level.", "The resistivity times λ is 43.4 × 10⁻¹⁶ Ω m² in the ab plane and 26.8 along c, with a harmonic mean of 36.0."]}, "run_times": {"this_property": ["r²SCAN single point with band energies (16 atoms, 245 k-points, bands at 30 k-points): 48 s on 4 vCPUs (Intel Xeon).", "r²SCAN single point with band energies, 2 runs (16 atoms, 245 k-points): 34 s (bands at 320 k-points) and 38 s (bands at 76 k-points) on 16 vCPUs (Intel Xeon).", "BoltzTraP2, band interpolation and Boltzmann transport, 2 runs (16 atoms): 4 s (5 bands, 30 irreducible k-points) and 4 s (6 bands, 76 irreducible k-points) on 4 vCPUs (AMD EPYC).", "Together these used 23 vCPU-minutes."]}}